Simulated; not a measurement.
{"formula": "Cr3Al", "space_group": "Pm-3n", "property": "surface energy and work function", "of": {"face": "(1 1 0)", "terminations": ["2 Cr, with Cr at 0.73 Å beneath it as cut", "2 Al, with 2 Cr at 0.90 Å beneath it as cut"]}, "method": {"name": "r²SCAN on a slab", "program": "dft", "known_error": "In our r²SCAN tests on four faces of Fe and Ni, work functions were 0.25 to 1.0 eV too low, and Fe's mean surface energy matched measurement; other magnets' are untested."}, "notes": ["The slab was started in the crystal's magnetic order, and no other was tried at the face.", "The surface stress is rough: in our test on one face of a metal, it went from 0.8 to 1.9 N/m with the mesh and the thickness.", "The moments are sizes, for each element's outermost atoms, however deep those lie. Each is within a sphere whose radius is about 0.4 of its atom's shortest bond, so a change in that bond at the face changes the value by that alone.", "The cut breaks 35.5 Cr–Al (2.67 to 2.79 Å) and 29.6 Cr–Cr (2.45 to 3.13 Å) bonds per nm², for the two new faces together.", "The slab's two sides differ, so its energy and stress are their means, and any pair of numbers is in the order of the terminations.", "The slab is bare and stoichiometric. A learned potential (PET-OMat) chose its cut and starting positions, from which r²SCAN relaxed it, with its middle held. A reconstruction may have been missed, and no other thickness was tried.", "The remaining notes are on the crystal's structure and ground state.", "r²SCAN puts the magnetic metals Cr, Fe and Co too low in energy beside many of their compounds, so one that has been made can seem unstable, most of all where that element is among its competing phases.", "r²SCAN can give a metal moments that are too large, or that the real one lacks, and can choose the wrong order.", "r²SCAN's large moments on Cr made several metals' volumes over 5% too large in our tests."], "caution": "The crystal's structure or ground state is in some doubt; see the notes after the results.", "structure": {"cell": {"a": 4.88}, "sites": [["Cr", "6c", 0.25, 0, 0.5], ["Al", "2a", 0, 0, 0]], "relaxed_in": "r²SCAN", "starting_structure": "a calculated one from the Alexandria database", "slab": {"atoms": 24, "thickness_A": 10.3, "surface_cell": {"a": 4.88, "b": 6.92, "gamma": 90.5}}}, "values": {"mean_surface_energy_J_per_m2": 2.01, "work_function_eV": [3.86, 4.32], "mean_tensile_surface_stress_averaged_over_directions_N_per_m": 0.9, "outer_atoms_move_out_from_slab_middle_A": [{"Cr": 0.0}, {"Al": -0.07}], "moment_within_spheres_of_topmost_atoms_μB": [{"Cr": 3.59}, {"Cr": 3.27}], "their_moment_within_spheres_in_the_crystal_μB": [{"Cr": 2.94}, {"Cr": 2.94}]}, "ground_state": {"method": "r²SCAN", "program": "dft", "energy_above_hull_meV_per_atom": 141, "magnetic_order": "antiferromagnetic"}, "notes_on_the_results": {"notes": ["Another cut of this face gives 2.0 J/m², as the mean of its two sides.", "Another cut of this face gives 2.0 J/m².", "The remaining notes are on the crystal's structure and ground state.", "In its magnetic order, a distortion strains the crystal by up to 0.6% and shifts atoms by up to 0.09 Å, which is averaged out in the structure that is given."]}, "run_times": {"this_property": ["The learned potential PET-OMat, first guess at the structure, which DFT may not use (8 atoms): 9 s on 4 vCPUs (AMD EPYC).", "The learned potential PET-OMat, screening and relaxations of candidate slabs, 3 runs (at most 96 atoms): from 65 s (1 face) to 2.8 min (8 faces) on 16 vCPUs, summing to 5.1 min.", "r²SCAN relaxation in a fixed cell, 6 runs (spin-polarised, cell with vacuum): from 56 s (24 atoms, 48 k-points, 7 steps) to 7.3 min (64 atoms, 18 k-points, 7 steps) on 16 vCPUs, summing to 24 min.", "r²SCAN single point, 8 runs (spin-polarised): from 60 s (16 atoms, 960 k-points) to 12 min (64 atoms, 40 k-points, cell with vacuum) on 16 vCPUs, summing to 36 min.", "r²SCAN single point, 3 runs (spin-polarised): from 7 s (16 atoms, 896 k-points) to 9 s (48 atoms, 48 k-points, cell with vacuum) on one H100 GPU, summing to 24 s.", "Together these used 17 vCPU-hours and 24 s of an H100.", "These runs were for 6 cuts of its faces together."]}}